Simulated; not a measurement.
{"step": "Al(CH3)3Cl* + Rh(PF3)2* → Rh(CH3)(PF3)2* + Al(CH3)2Cl*", "face": "Rh(211)", "about": "Part of a network of reactions for the thermal atomic layer deposition of Rh on itself. The slab was cut from the crystal at rev-vdW-DF2's lattice (a = 3.811 Å), and is 8.4 Å thick, with its lowest 50% of atoms held. It has (111) terraces three atoms wide, between (100) steps. In rev-vdW-DF2's tests of this slab with Cl, CO and an adatom, a finer k-mesh than the energies' moved an energy of adsorption by up to 0.02 eV (1.3%), a wider cell (where the site was the same) by 0.006 eV (0.4%), and more held layers by 0.03 eV (1.7%), where the percentages are of those energies' mean size. The clean slab has no moment in rev-vdW-DF2, but r²SCAN+rVV10 has a magnetic state that is 2 meV an atom lower, which isn't used.", "method": "Plane-wave PAW DFT in our DFT code. rev-vdW-DF2 made the structures and vibrations, from starts that learned potentials proposed, and r²SCAN+rVV10, optB88-vdW and RPBE are single points on those structures. optB88-vdW is close kin to rev-vdW-DF2, so their agreement shows little, and RPBE has no dispersion, so it binds large fragments too weakly. A star marks what is adsorbed. Each fragment is alone in its cell on a clean face, where a film that grows is crowded and rough. Energies are electronic, with no zero-point energy unless they say so. The slab is Rh120, with its lowest 60 atoms held, in a cell of 1.78 nm² by 25 Å, with a dipole correction. Its k-mesh is 2×2 shifted for structures and 2×2 shifted for energies, which are extrapolated from a Gaussian smearing of 0.2 eV. Each energy had a search for lower electronic states. rev-vdW-DF2's also tested for a magnet, and the other methods have spin only where it found one. Wavenumbers are with the slab held still, so by the reduced mass the stretch of a bond to one of its atoms is too low, by up to about half where that atom is much the lighter. Reactants and products are each at their lowest found, and apart, from runs that aren't among those timed here. For a metal complex that any cycle doses, a whole silane, H2, O2, O3 and N2O, that is only among the forms in which it lands from the gas. Atoms count as bonded within 1.22 times the sum of their covalent radii plus 0.1 Å, and hollows of different stacking aren't told apart.", "search": "The learned potential PET-MAD began 36 scans and 80 guesses with the bonds half made, and refined the lowest, which it also tried at 24 other places. Another learned potential climbed from 32 copies of the lowest tops. DFT tried 1 of the lowest paths, and a lower one may exist. Moves between sites and conformers are taken to be faster than the step. One calculator jumped between all these structures, which is the likely cause of any warning on its trajectory's energy.", "known_errors": ["Against 15 barriers of small molecules on Ru, Rh, Ir and NiAl, derived from measurements (three are those of functionals that match molecular beams, one of them RPBE), the mean absolute error was 0.41 eV (46% of the mean size) in rev-vdW-DF2, 0.50 (55%) in r²SCAN+rVV10, 0.35 (39%) in optB88-vdW and 0.16 (18%) in RPBE. On average rev-vdW-DF2 put the 7 from the gas 0.56 eV (77%) too low, the 5 splittings on the surface 0.29 eV (31%) too low and the 3 recombinations 0.28 eV (22%) too high. In rev-vdW-DF2, 29 differences between them of over 0.2 eV (0.87 on average) were 58% off, and 86% had the right sign. So rev-vdW-DF2 missed our pass mark (0.2 eV and 25%, with differences under 50% off and 85% right in sign). RPBE met it. Trends between faces are barely tested. No measured case had a halogen, a precursor or a large ligand, or was on Mo or a silicide.", "In all 26 whole reactions that were checked against tabulated enthalpies (of metal halides, carbonyls and RuO₄), all four methods put the way from the gaseous precursor to the film too far uphill, by a mean 1.6 to 1.9 eV a molecule (47% to 57% of the mean size). Their spread doesn't show this error, and how it's shared among the steps is unknown.", "A random 162 steps were searched again on PET-MAD alone, about three times as hard and from another seed. In rev-vdW-DF2 its top was over 0.1 eV lower (about 14% of a typical barrier) in 24, and that much higher in 11. Only 10 of the lower ones were converged saddles that lead to the products, and those were at most 0.5 eV lower.", "As a test of the program alone, VASP made r²SCAN+rVV10 single points on the same structures for 1099 steps of smaller fragments without spin. Its barriers differed from our DFT code's by a mean 0.004 eV (0.6% of their mean size), and by at most 0.03."], "outcome": "On the lowest proposed path DFT couldn't converge this step's saddle, so the barrier is only an estimate, which may be too high or too low. The top is no stationary point: DFT relaxed it with its reacting coordinates held where PET-MAD's path was highest, and with springs on any other bond within the adsorbate that was about to part. Its distances from the slab were held too, as a first relaxation slid away from that point or was otherwise unsound. ", "reaction_energy_eV": {"rev-vdW-DF2": -0.95, "r²SCAN+rVV10": -1.08, "optB88-vdW": -0.77, "RPBE": -0.62, "range": "0.46 eV, 54% of their mean size (0.31 eV without RPBE)", "signs": "agree"}, "in_rev-vdW-DF2": {"apart": {"Al(CH3)3Cl*": "C to 1 Rh (×2); Cl to 1 Rh", "Rh(PF3)2*": "Rh to 5 Rh", "Al(CH3)2Cl*": "Al to 3 Rh; C to 1 Rh; Cl to 1 Rh", "Rh(CH3)(PF3)2*": "Rh to 5 Rh; C to 1 Rh; H to 1 Rh; P to 1 Rh (×2)"}, "at_the_top": {"bonds_to_the_slab_Å": {"Al1–Rh(s)": [2.46, 2.58, 2.83], "C6–Rh(s)": [2.13], "Cl14–Rh(s)": [2.4, 2.49], "Rh15–Rh(s)": [2.7, 2.72, 2.79, 2.83, 2.87], "P21–Rh(s)": [2.3]}, "own_bonds_Å": {"Al1–C2": 1.96, "Al1–C6": 2.42, "C6–H7": 1.14, "Al1–C10": 2.27, "Al1–H12": 2.0, "Al1–Cl14": 2.56, "C10–Rh15": 2.29, "Rh15–P17": 2.15, "F16–P17": 1.59, "P17–F18": 1.57, "P17–F19": 1.59, "Rh15–P21": 2.38, "F20–P21": 1.62, "P21–F22": 1.59, "P21–F23": 1.63}, "bader_charge_e": 0.18, "bader_charges_e": {"Al1": 2.14, "C2": -0.69, "C6": -0.33, "C10": -0.53, "Cl14": -0.51, "Rh15": -0.02, "F16": -0.81, "P17": 2.45, "F18": -0.79, "F19": -0.81, "F20": -0.79, "P21": 2.25, "F22": -0.8, "F23": -0.79}, "work_function_eV": {"clean": 5.14, "with_it": 5.28}, "d_band_centre_of_the_bonded_atoms_when_clean_eV": -1.74, "largest_move_of_a_slab_atom_Å": 0.24, "wavenumbers_cm-1": "262i 35i 31i 14i 29 50 56 72 77 93 104 112 122 131 140 149 153 169 176 184 193 198 209 221 239 243 257 262 273 288 293 313 344 365 390 420 485 498 627 639 672 676 687 703 716 725 779 781 787 798 838 959 1179 1203 1222 1301 1344 1348 1398 1402 2362 2740 2883 2931 2947 3006 3015 3053 3141"}}, "notes": ["Whatever has over nine atoms other than H is in a wider cell than the rest. Each energy is taken against its own cell's clean slab."], "doubts": ["Some of these results are doubtful; see the notes after them."], "notes_on_the_results": {"doubts": ["Al(CH3)3Cl* has a pose 0.72 eV lower in rev-vdW-DF2 that counts as broken, though its Al–C distance is only 2.72 Å, so its energy depends on where a bond is taken to end."]}, "run_times": ["a search for a fragment's poses with the learned potential PET-MAD (134 atoms): 2,421 s on 16 vCPUs (Intel Xeon).", "a search for a step's saddles with the learned potential PET-MAD (143 atoms): 6,185 s on 16 vCPUs (AMD EPYC).", "rev-vdW-DF2 search for a saddle and its ends in our DFT code, with the learned potential PET-MAD choosing the steps (143 atoms): 4,407 s on 16 vCPUs (AMD EPYC).", "rev-vdW-DF2 relaxation of a slab in our DFT code (120 atoms): 124 s on 16 vCPUs (AMD EPYC).", "rev-vdW-DF2 single point on a slab in our DFT code, with a search for lower electronic states, 3 runs (120 to 143 atoms): 351 to 749 s each on 16 vCPUs (AMD EPYC, Intel Xeon).", "r²SCAN+rVV10 single point on a slab in our DFT code, with a search for lower electronic states, 2 runs (120 to 143 atoms): 295 to 1,086 s each on 16 vCPUs (AMD EPYC, Intel Xeon).", "optB88-vdW single point on a slab in our DFT code, with a search for lower electronic states, 2 runs (120 to 143 atoms): 85 to 221 s each on 16 vCPUs (AMD EPYC, Intel Xeon).", "RPBE single point on a slab in our DFT code, with a search for lower electronic states, 2 runs (120 to 143 atoms): 96 to 174 s each on 16 vCPUs (AMD EPYC, Intel Xeon).", "searches for saddles and their ends with a learned potential, and not DFT (143 atoms): 42 s on one shared H100.", "rev-vdW-DF2 relaxation of a held top in our DFT code, with the learned potential PET-MAD choosing the steps (143 atoms): 284 s on 16 vCPUs (Intel Xeon).", "rev-vdW-DF2 force constants of an adsorbate by finite differences in our DFT code, 4 runs (143 atoms): 1,658 to 3,192 s each on 16 vCPUs (AMD EPYC, Intel Xeon)."]}